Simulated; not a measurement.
{"formula": "RbNaO", "space_group": "P4/nmm", "property": "Seebeck coefficient against doping and temperature", "of": {"carriers": "electrons"}, "method": {"name": "Boltzmann equation at a constant relaxation time, on r²SCAN's bands with spin–orbit coupling", "program": "The DFT code and BoltzTraP2 26.3.1", "known_error": "In our only tests with gaps over 1 eV in r²SCAN, on three oxides and TiCoSb, whose gaps reach 2.2 eV, it fell short of all 14 measured coefficients, typically by a third."}, "notes": ["BoltzTraP2 interpolated the bands from 103 k-points that symmetry leaves distinct, and misses further points near the edges by about 3 meV.", "Each mass is that of one parabolic band with as many electrons and the same conductivity or Seebeck coefficient.", "The values without an axis are for grains of all orientations side by side.", "While one sign of carrier conducts, the coefficient depends on how the relaxation time changes with energy, and not on its length. The second set of values has scattering in proportion to the density of states, which in doped crystals missed measurements by more, nearly always falling short, and sometimes had the wrong sign.", "The highest power factor is sought among the dopings of 10¹⁷ to 10²¹ per cm³ that give the coefficient the carriers' own sign, and leave the Fermi level within 0.5 eV of the gap.", "Doping only moves the Fermi level in the static crystal's bands, which is crude at 10²¹ per cm³. Phonon drag and polarons are left out, and whether the crystal can be so doped or so heated isn't calculated.", "The remaining notes are on the crystal's structure and ground state.", "The gap in r²SCAN is typically 20 to 30% too narrow, by our tests."], "caution": "Some of these results are doubtful; see the notes after them.", "values": {"net_doping_per_cm3": [1e+18, 1e+19, 1e+20, 1e+21], "seebeck_coefficient_microvolt_per_K": {"300 K": [-357, -171, -49, null], "600 K": [-447, -253, -93, null], "900 K": [-501, -305, -131, null]}, "seebeck_coefficient_with_scattering_by_density_of_states_microvolt_per_K": {"300 K": [-307, -131, -29, null], "600 K": [-397, -207, -60, null], "900 K": [-449, -255, -88, null]}, "seebeck_coefficient_by_axis_microvolt_per_K": {"a": {"300 K": [-357, -171, -49, null], "600 K": [-447, -253, -93, null], "900 K": [-501, -306, -131, null]}, "c": {"300 K": [-356, -171, -48, null], "600 K": [-446, -253, -93, null], "900 K": [-500, -304, -130, null]}}, "conductivity_over_relaxation_time_1e18_per_ohm_m_s": {"300 K": [0.08, 0.79, 7.4, null], "600 K": [0.078, 0.77, 7.3, null], "900 K": [0.075, 0.75, 7.1, null]}, "conductivity_over_relaxation_time_by_axis_1e18_per_ohm_m_s": {"a": {"300 K": [0.081, 0.81, 7.5, null], "600 K": [0.079, 0.78, 7.4, null], "900 K": [0.076, 0.76, 7.2, null]}, "c": {"300 K": [0.078, 0.77, 7.2, null], "600 K": [0.076, 0.75, 7.0, null], "900 K": [0.073, 0.73, 6.9, null]}}, "fermi_level_above_the_conduction_band_bottom_eV": {"300 K": [-0.04, 0.04, 0.22, null], "600 K": [-0.14, -0.01, 0.21, null], "900 K": [-0.26, -0.07, 0.19, null]}, "conductivity_mass_in_electron_masses": {"300 K": [0.35, 0.35, 0.38, null], "600 K": [0.36, 0.37, 0.39, null], "900 K": [0.37, 0.38, 0.4, null]}, "seebeck_mass_in_electron_masses": {"300 K": [0.34, 0.35, 0.35, null], "600 K": [0.35, 0.35, 0.36, null], "900 K": [0.35, 0.35, 0.36, null]}, "highest_power_factor_over_relaxation_time_1e10_W_per_m_K2_s": {"300 K": 2.4, "600 K": 6.7, "900 K": 12}, "doping_at_that_power_factor_per_cm3": {"300 K": 2e+19, "600 K": 5e+19, "900 K": 1e+20}, "seebeck_coefficient_at_that_power_factor_microvolt_per_K": {"300 K": -132, "600 K": -134, "900 K": -133}, "gap_of_these_bands_eV": 2.9}, "structure": {"origin_choice": 2, "cell": {"a": 4.05, "c": 6.498}, "sites": [["Rb", "2c", 0.25, 0.25, 0.357], ["Na", "2a", 0.75, 0.25, 0], ["O", "2c", 0.25, 0.25, 0.8063]], "relaxed_in": "r²SCAN", "starting_structure": "a calculated one from the Materials Project"}, "ground_state": {"method": "r²SCAN", "program": "dft", "energy_above_hull_meV_per_atom": 0, "magnetic_order": "none"}, "notes_on_the_results": {"notes": ["The bands have a gap of 2.90 eV, against a gap of 2.92 eV without spin–orbit coupling.", "Within 0.3 eV of their bottom, the conduction bands have minima at Γ (one valley).", "A null Seebeck coefficient at one doping is where the Fermi level would lie over 0.5 eV beyond the gap, which wasn't calculated.", "The remaining notes are on the crystal's structure and ground state.", "Learned potentials relaxed some other structures of this formula and put them higher, and DFT didn't calculate them, so one may still be lower."]}, "run_times": {"this_property": ["r²SCAN+SOC single point with band energies, 2 runs (6 atoms, 96 k-points): 7 s (bands at 50 k-points) and 10 s (bands at 72 k-points) on 16 vCPUs (Intel Xeon).", "r²SCAN+SOC single point with band energies (6 atoms, 96 k-points, bands at 17 k-points): 13 s on 4 vCPUs (Intel Xeon).", "BoltzTraP2, band interpolation and Boltzmann transport (6 atoms, 8 bands, 103 irreducible k-points): 7 s on 4 vCPUs (AMD EPYC).", "BoltzTraP2, band interpolation and search for valleys (6 atoms, 8 bands, 103 irreducible k-points): 4 s on 4 vCPUs (AMD EPYC).", "Together these used 6.1 vCPU-minutes."]}}